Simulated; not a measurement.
{"formula": "BaCuSi2P3", "space_group": "P2_1/m", "property": "electronic permittivity and Born charges", "method": {"name": "HSE06 perturbation theory, with the ions held, on the structure from r²SCAN", "program": "dft", "known_error": "In our tests of HSE06 on 19 crystals without moments, the electronic permittivity was typically 2% from the measured one, and at worst 35% too low."}, "notes": ["The indices and the reflectance, at normal incidence, hold well below the gap and above the vibrations, and the polarisability is by Clausius and Mossotti's relation. A single permittivity is a mean over directions, and the single index and the reflectance follow from the mean electronic permittivity. The principal indices are listed lowest first, and the birefringence is their spread.", "Tensors have x along a and y in the plane of a and b, and a Born tensor is that of the atom at its site's listed position, with a row for each direction of the field. An element's sites are numbered in the structure's order.", "The structure's stability wasn't tested in HSE06."], "caution": "Some of these results are doubtful; see the notes after them.", "values": {"electronic_permittivity": 8.8, "refractive_index": 2.97, "principal_refractive_indices": [2.63, 3.069, 3.171], "birefringence": 0.541, "reflectance_below_the_gap": 0.246, "electronic_polarisability_Å3_per_formula_unit": 26.4, "electronic_permittivity_tensor": [[9.42, 0, 0.03], [0, 10.1, 0], [0.03, 0, 6.91]], "born_charges_e": [{"site": "Ba", "mean": 2.99, "tensor": [[2.73, 0, 0.16], [0, 2.52, 0], [0.05, 0, 3.72]]}, {"site": "Cu", "mean": 0.16, "tensor": [[0.31, 0, 0.15], [0, 0.29, 0], [0.11, 0, -0.12]]}, {"site": "Si", "mean": 1.75, "tensor": [[2.1, -0.66, -0.31], [-1.01, 2.41, 0], [-0.18, -0.09, 0.75]]}, {"site": "P1", "mean": -2.28, "tensor": [[-2.2, 0, 0.14], [0, -3.14, 0], [0.08, 0, -1.51]]}, {"site": "P2", "mean": -2.19, "tensor": [[-2.52, 0.36, 0.08], [0.31, -2.25, 0.35], [0.06, 0.11, -1.79]]}]}, "structure": {"cell": {"a": 4.56, "b": 10.198, "c": 6.97, "beta": 109.24}, "sites": [["Ba", "2e", 0.2207, 0.25, 0.0088], ["Cu", "2e", 0.4138, 0.25, 0.5973], ["Si", "4f", 0.231, 0.559, 0.5274], ["P", "2e", 0.9147, 0.25, 0.3685], ["P", "4f", 0.3785, 0.5539, 0.2467]], "relaxed_in": "r²SCAN", "starting_structure": "a calculated one from the Open Quantum Materials Database"}, "ground_state": {"method": "r²SCAN", "program": "dft", "energy_above_hull_meV_per_atom": 9, "magnetic_order": "none"}, "notes_on_the_results": {"notes": ["Where the gap without exact exchange is narrow or closed, as it is here, HSE06's electronic permittivity can be far off.", "The remaining notes are on the crystal's structure and ground state.", "At its size, the gap in r²SCAN is typically 20 to 40% too narrow, by our tests, and can be under half the real one."]}, "run_times": {"this_property": ["HSE06 single point (14 atoms, 40 k-points): 21 s on 16 vCPUs (AMD EPYC).", "HSE06 DFPT permittivity and Born charges with their ground state (14 atoms, 40 k-points, 48-point k-mesh for the field's response in a reduced basis, 12-point k-mesh for the exact exchange in that response): 32 min on 32 vCPUs (AMD EPYC).", "Together these used 17 vCPU-hours."]}}